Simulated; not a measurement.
{"formula": "KZnAsCl6", "space_group": "P312", "property": "spin–orbit splittings at the band edges", "method": {"name": "r²SCAN with spin–orbit coupling", "program": "dft", "known_error": "In our tests on 11 semiconductors with no atom heavier than tellurium, r²SCAN's split-off energies were typically 5% under the measured ones (in Carrier and Wei, arXiv:cond-mat/0403409), while its gaps are usually too narrow, and its spin splittings have had only one test against measurement (Sakano et al., arXiv:1205.3005)."}, "notes": ["The bands, and so the gap, were made self-consistent with spin–orbit coupling, with no atom moved.", "Coordinates of k are in the reciprocal axes of the conventional cell.", "The remaining notes are on the crystal's structure and ground state.", "The gap of a halide in r²SCAN+rVV10 is typically 25 to 35% too narrow, by our tests."], "values": {"r²SCAN_gap_without_the_coupling_eV": 3.76, "r²SCAN_gap_with_the_coupling_eV": 3.65, "valence_top_at": "near k = (0.31, −0.15, 0.46)", "conduction_bottom_at": "near k = (0.67, −0.33, 0.21)", "valence_spin_splitting_meV": 13, "conduction_spin_splitting_meV": 170}, "structure": {"cell": {"a": 6.411, "c": 6.765}, "sites": [["K", "1a", 0, 0, 0], ["Zn", "1d", "1/3", "2/3", 0.5], ["As", "1f", "2/3", "1/3", 0.5], ["Cl", "6l", 0.0057, 0.372, 0.2901]], "relaxed_in": "r²SCAN+rVV10", "starting_structure": "a calculated one from the Alexandria database"}, "ground_state": {"method": "r²SCAN+rVV10", "program": "dft", "energy_above_hull_meV_per_atom": 65, "magnetic_order": "none"}, "notes_on_the_results": {"notes": ["Without the coupling, neither edge is a threefold level that lies clear of the other bands, so no split-off energy is given.", "Spins at the valence edge: the band's two branches lie 13 meV apart. The edge is a valley away from the k-points at which time reversal makes them meet, so it has no linear coefficient.", "Spins at the conduction edge: the band's two branches lie 168 meV apart, with their spins along [0 0 1]. The edge is a valley away from the k-points at which time reversal makes them meet, so it has no linear coefficient. Of such points the band comes nearest to the edge at A, 176 meV higher, near which its branches part by 2αk, with α of 0.26 eV Å across [0 0 1] and 0.08 along it."]}, "run_times": {"this_property": ["r²SCAN single point, 2 runs (9 atoms): 12 s (4×4×4 k-mesh) and 19 s (192 k-points) on 4 vCPUs (Intel Xeon).", "r²SCAN single point with band energies, 3 runs (9 atoms, 4×4×4 k-mesh): from 19 s (bands at 24 k-points) to 34 s (bands at 36 k-points) on 4 vCPUs (Intel Xeon), summing to 80 s.", "r²SCAN+SOC single point with band energies (9 atoms, 4×4×4 k-mesh, with a search for the band edges over many further k-points): 42 s on 16 vCPUs (Intel Xeon).", "Together these used 19 vCPU-minutes."]}}